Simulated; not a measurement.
{"formula": "Ir2Si", "space_group": "Fm-3m", "property": "optical response and colour of a metal", "method": {"name": "r²SCAN", "program": "dft", "known_error": "In our tests on 21 metals, its reflectance near 633 nm missed the measured one by 4 percentage points in the median, but by 19 to 28 in copper, TiN and AuAl₂, and in an earlier test by 38 in VN."}, "notes": ["The spectrum is that of independent particles, without local fields or spin–orbit coupling. The free electrons' damping isn't calculated, but taken as 0.1 eV. The transitions between bands are smeared by 0.1 eV, and their lifetimes, which would smooth peaks and dips, are left out.", "A reflectance is a flat surface's at normal incidence, and the colour is that of its mirror reflection in daylight. They and ε are means over polarisations. The film is free-standing and has that mean ε, and the sunlight is AM1.5G. The sphere is far smaller than the wavelength, and a value for a range is a mean over photon energy. The dip is the lowest clear local minimum from 390 to 750 nm, and its place is only rough.", "The lowest plasmon is taken as the first energy at which ε₁ rises through zero with an ε₂ under 2, or under 5 if that zero is sharp. The strongest peak of energy loss can lie far higher."], "values": {"unscreened_plasma_energy_of_free_electrons_eV": 9.16, "lowest_plasmon_eV": 3.85, "interband_onset_eV": null, "width_of_clear_window_above_plasmon_eV": 0.0, "reflectance_percent": {"450 nm": 38, "550 nm": 74, "633 nm": 75, "650 nm": 79}, "permittivity_at_633_nm": {"ε1": -12, "ε2": 8.2}, "dip_in_reflectance": {"wavelength_nm": 440, "reflectance_percent": 36}, "interband_ε2": {"0.5 eV": 35, "0.75 eV": 45, "1 eV": 15, "1.25 eV": 7.6, "1.5 eV": 4.8, "2 eV": 8.0, "3 eV": 11, "5 eV": 8.6}, "plasmonic_quality_−ε1/ε2_at_633_nm": 1.5, "colour_CIELAB": {"L*": 87, "a*": -8, "b*": 26, "C*": 27}, "sunlight_absorbed_by_an_opaque_piece_percent": 20, "daylight_through_a_10_nm_film_percent": 40, "absorption_of_a_small_sphere_in_water_um2_per_um3": {"400 to 700 nm": 26, "700 to 1350 nm": 1.1}, "mean_interband_ε2_from_800_to_2500_nm": 20}, "structure": {"cell": {"a": 5.61}, "sites": [["Ir", "8c", 0.25, 0.25, 0.25], ["Si", "4a", 0, 0, 0]], "relaxed_in": "r²SCAN", "starting_structure": "a calculated one from the Alexandria database"}, "ground_state": {"method": "r²SCAN", "program": "dft", "energy_above_hull_meV_per_atom": 31, "magnetic_order": "none"}, "notes_on_the_results": {"notes": ["The mean ε₁ first rises through zero at 2.80 eV, but with an ε₂ of 7.1 that is too damped to count as a plasmon. The lowest zero that is sharp, or has little loss, is the plasmon at 3.85 eV.", "Up to 8 eV, the mean ε₂ of the transitions between bands has local peaks of 8.9 at 2.1 eV, 13 at 3.1 eV and 11 at 5.4 eV. It is already over 1 at 0.3 eV, the lowest energy that is looked at, so no onset is given. It is over 1 at the plasmon, so no clear window, in which it would stay under 1, opens there.", "Between 0.5 and 5 eV, a small sphere of it in water absorbs with its most prominent peak at 3.65 eV, where its cross-section for each volume is 82 μm² per μm³ and ε is −2.3 + 4.5i. The sphere's plasmon needs ε₁ near −3.5 and a small ε₂."]}, "run_times": {"this_property": ["r²SCAN single point with independent-particle optics (3 atoms, 11×11×11 k-mesh, 25 empty bands): 28 s on 4 vCPUs (AMD EPYC)."]}}